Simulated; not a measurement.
{"molecule": "GaF", "what": "How gallium monofluoride ionises, takes up an electron and breaks into ions, in the gas", "formula": "FGa", "about": "Each species is calculated as one molecule in vacuum, in its lowest form found. Molecules are chosen to fill series, and some have never been made.", "series": ["The ions of MF, in the gas", "The ions of GaX, in the gas", "The ions of GaHₙF, in the gas", "The ions of GaMeₙF, in the gas", "The ions of GaFₙ, in the gas", "The ions of GaFClₙ, in the gas", "The ions of GaFBrₙ, in the gas", "The ions of GaFIₙ, in the gas", "The ions of GaF(NH2)ₙ, in the gas", "The ions of GaF(OH)ₙ, in the gas", "Ions by the loss of F from MF, in the gas", "Ions by the loss of X from GaX, in the gas", "Ions by the loss of F from GaHₙF, in the gas", "Ions by the loss of F from GaMeₙF, in the gas", "Ions by the loss of F from GaFₙ, in the gas", "Ions by the loss of F from GaFClₙ, in the gas", "Ions by the loss of F from GaFBrₙ, in the gas", "Ions by the loss of F from GaFIₙ, in the gas", "Ions by the loss of F from GaF(NH2)ₙ, in the gas", "Ions by the loss of F from GaF(OH)ₙ, in the gas"], "method": {"program": "PySCF 2.15.1, with density fitting. Our own code converges most of its orbitals, by direct minimisation, moves the atoms, and does some of its sums in a faster order.", "structures": "Relaxed in ωB97X-D3(BJ) and def2-TZVP (def2-SVP on C and H past 12 atoms), with core potentials beyond Kr, and with diffuse s and p functions for an anion. Differences of its forces gave the harmonic vibrations. Hirshfeld's charges and spins rest on spherical, spin-restricted Hartree–Fock atoms in their ground configurations, with fractional fillings.", "search": "A neutral's shapes, conformers and spins were searched with the learned potential OrbMol-v2, and then with DFT. Each ion was relaxed in its likely spins, first in def2-SVP, from the neutral's structure, from forms that the potential proposed and, with up to 8 atoms, from stretched and bent ones. It's the lowest form that any start reached, even if its bonds changed. Other isomers weren't searched for, and may lie lower.", "energies": "Differences of single points on those structures, with all electrons and scalar relativity (X2C), in x2c-TZVPPall with diffuse s, p and d functions (on H, x2c-TZVPall with a diffuse s). Each electronic state is the lowest found in ωB97X-D3(BJ), and the other methods start from it. Open shells are unrestricted, and so is a singlet where that was found to lower it. The main method is ωB97M-V, whose VV10 term is added after convergence, and B2GP-PLYP is a double hybrid. Each species has the spin that is lowest in ωB97M-V, unless all three other functionals put another lower. PBE0, and r²SCAN more so, tend to spread a hole or an extra electron too widely, which makes such ions too stable. An anion counts only if it holds its electron, in ωB97M-V and at its own structure, since the energy of one that doesn't depends on the basis.", "CCSD(T)": "On BHandHLYP's determinant of the same state, in x2c-QZVPPall with diffuse s to f functions (on H, x2c-TZVPPall with diffuse s and p). The empty orbitals are cut to the natural ones with fillings over about 10⁻⁴, and MP2 adds the rest. The valence is correlated, with the outer core of groups 1 to 12 and the filled d shell of groups 13 and 14. It isn't extrapolated to a complete basis.", "shared_terms": "Every method's value includes the same spin–orbit shift, from two-component X2C with Boettger's screening, in a split-valence basis, with 30% exact and 70% non-collinear Slater exchange, whose spin part is scaled where a transition metal's spin would otherwise change. In tests that scaling itself lowered a state by up to 0.14 eV (2% of an ionisation energy), and which states had it isn't recorded. The shift can also miss much of a degenerate level's lowering, which matters most in small radicals of heavy metals. Adiabatic values and thresholds are for 0 K, with the same unscaled zero-point energies. Vertical ones have none. An affinity is positive where the anion lies below the neutral.", "neutrals_whose_search_was_refined_in_PBE0-D3(BJ)_in_dft": ["GaF"]}, "checks_against_measurements": ["On 58 measured vertical ionisation energies of main-group molecules (all closed-shell, and mostly halides, hydrides and organics), ωB97M-V is off by a mean of 0.14 eV (1.3%), which passes the limit of 3% that was set beforehand, as do its trends. Its mean signed error is -0.7%, and its largest is 0.64 eV. Its differences between related molecules are 8% off, and 123 of the 123 that are clearly not zero have the right sign. The other methods' mean errors are PBE0-D3(BJ) 2.6% on 58, r²SCAN-D4 3.9% on 58, B2GP-PLYP-D3(BJ) 1.5% on 58, CCSD(T) 0.8% on 57.", "On 34 measured adiabatic ionisation energies of main-group molecules (mostly small hydrides, halides and alkyls, and none of Ga, In, Sn or Zn), ωB97M-V is off by a mean of 0.16 eV (1.6%), which passes the limit of 3% that was set beforehand, as do its trends. It had no case like this one, so this counts as unchecked.", "On 16 measured thresholds of dissociative ionisation (of halomethanes, three hydrides and three carbonyls), ωB97M-V is off by a mean of 0.25 eV (2.1%), which passes the limit of 3% that was set beforehand, as do its trends. It had no case like this one, so this counts as unchecked.", "Vertical affinities and the other thresholds have no check of their own."], "check_of_the_search": "120 of these molecules, of up to 25 atoms, were drawn at random and calculated again from other starts, with twice the search. Of 63 main-group ones, 59 kept their ionisation energies and adiabatic affinity within 0.05 eV (about 0.5% of an ionisation energy), and in 1 a value changed by over 0.2 eV or only one search found the ion. Of 57 with a transition metal, 54 kept their ionisation energies and adiabatic affinity within 0.05 eV (about 0.5% of an ionisation energy), and in none a value changed by over 0.2 eV or only one search found the ion.", "check_in_a_second_code": "Psi4 1.11 repeated ωB97M-V's single points for 56 small molecules drawn at random, from its own first guess and with no search for the electronic state. Of 99 adiabatic ionisation energies and affinities, 88 agree within 0.02 eV (about 0.2% of an ionisation energy, or 1% of an affinity), and 9 differ by over 0.1 eV. In 8 of those Psi4's total energies are the higher, as they would be if it stopped in a higher state. The median difference is 0.3 meV. ", "doubts": ["One determinant may give only part of the spin–orbit lowering of the free Ga⁻, so thresholds that produce it may be too high."], "ionisation": {"vertical_ionisation_energy": {"eV": {"ωB97M-V": 10.69, "PBE0-D3(BJ)": 10.56, "r²SCAN-D4": 10.56, "B2GP-PLYP-D3(BJ)": 10.61, "CCSD(T)": 10.73}, "agreement": "They agree on its sign, and span 0.17 eV (2% of ωB97M-V's).", "of_which_eV": {"spin–orbit": 0.0}}, "adiabatic_ionisation_energy": {"eV": {"ωB97M-V": 10.62, "PBE0-D3(BJ)": 10.49, "r²SCAN-D4": 10.48, "B2GP-PLYP-D3(BJ)": 10.51, "CCSD(T)": 10.62}, "agreement": "They agree on its sign, and span 0.14 eV (1% of ωB97M-V's).", "of_which_eV": {"zero-point": 0.01, "spin–orbit": 0.0}}, "the_ion's_relaxation_from_the_neutral's_structure_in_ωB97M-V_eV": -0.08, "the_orbital_that_is_emptied_in_ωB97M-V": {"percent_on": {"Ga 4s": 62, "F 2p": 26, "Ga 4p": 8}, "rms_radius_Å": 1.6, "without_that_electron_it_is_a": "doublet"}}, "attachment": {"notes": ["At the neutral's structure, GaF⁻ isn't bound in these calculations, so no vertical affinity is given.", "No form of GaF⁻ was found that holds its electron and lies less than 1 eV above GaF, in ωB97X-D3(BJ) and without zero-point energy."]}, "breaking": {"a_threshold_is": "The least energy that an electron has to bring, for two parts at rest in their lowest forms. An ion can appear later than that, since no barrier or rate of breaking is calculated, and attachment happens only at the molecule's resonances, which aren't calculated either. A negative threshold means that the step gives out energy. To break a bond into neutrals or an ion pair, an electron usually has to excite the molecule first, which can take several eV more than the energy given. Only the breaks that are listed were calculated, and another, such as one within a ligand or the loss of H2 or HX, may need less.", "breaks": [{"parts": [{"species": "Ga", "name": "gallium atom", "spins": {"Ga": "doublet", "Ga⁺": "singlet", "Ga⁻": "triplet"}, "in_ωB97M-V_eV": {"adiabatic ionisation energy": 5.92, "adiabatic electron affinity": 0.18}}, {"species": "F", "name": "fluorine atom", "spins": {"F": "doublet", "F⁺": "triplet", "F⁻": "singlet"}, "in_ωB97M-V_eV": {"adiabatic ionisation energy": 17.43, "adiabatic electron affinity": 3.34}}], "thresholds": [{"bond dissociation energy at 0 K": "GaF → Ga + F", "eV": {"ωB97M-V": 5.96, "PBE0-D3(BJ)": 5.83, "r²SCAN-D4": 5.99, "B2GP-PLYP-D3(BJ)": 5.98, "CCSD(T)": 5.99}, "agreement": "They agree on its sign, and span 0.16 eV (3% of ωB97M-V's).", "of_which_eV": {"zero-point": -0.04, "spin–orbit": -0.07}}, {"dissociative ionisation": "e⁻ + GaF → Ga⁺ + F + 2 e⁻", "eV": {"ωB97M-V": 11.88, "PBE0-D3(BJ)": 11.87, "r²SCAN-D4": 12.15, "B2GP-PLYP-D3(BJ)": 11.93, "CCSD(T)": 11.97}, "agreement": "They agree on its sign, and span 0.28 eV (2% of ωB97M-V's).", "of_which_eV": {"zero-point": -0.04, "spin–orbit": 0.0}, "dissociation_energy_of_GaF⁺_into_these_in_ωB97M-V_eV": 1.26}, {"dissociative ionisation": "e⁻ + GaF → Ga + F⁺ + 2 e⁻", "eV": {"ωB97M-V": 23.39, "PBE0-D3(BJ)": 23.26, "r²SCAN-D4": 23.52, "B2GP-PLYP-D3(BJ)": 23.35, "CCSD(T)": 23.32}, "agreement": "They agree on its sign, and span 0.26 eV (1% of ωB97M-V's).", "of_which_eV": {"zero-point": -0.04, "spin–orbit": -0.07}, "dissociation_energy_of_GaF⁺_into_these_in_ωB97M-V_eV": 12.77}, {"dissociative attachment": "e⁻ + GaF → Ga⁻ + F", "eV": {"ωB97M-V": 5.79, "PBE0-D3(BJ)": 5.5, "r²SCAN-D4": 5.57, "B2GP-PLYP-D3(BJ)": 5.81, "CCSD(T)": 5.74}, "agreement": "They agree on its sign, and span 0.31 eV (5% of ωB97M-V's).", "of_which_eV": {"zero-point": -0.04, "spin–orbit": -0.02}}, {"dissociative attachment": "e⁻ + GaF → Ga + F⁻", "eV": {"ωB97M-V": 2.63, "PBE0-D3(BJ)": 2.61, "r²SCAN-D4": 2.7, "B2GP-PLYP-D3(BJ)": 2.63, "CCSD(T)": 2.65}, "agreement": "They agree on its sign, and span 0.09 eV (3% of ωB97M-V's).", "of_which_eV": {"zero-point": -0.04, "spin–orbit": -0.07}}, {"ion pair": "e⁻ + GaF → Ga⁺ + F⁻ + e⁻", "eV": {"ωB97M-V": 8.55, "PBE0-D3(BJ)": 8.65, "r²SCAN-D4": 8.87, "B2GP-PLYP-D3(BJ)": 8.57, "CCSD(T)": 8.62}, "agreement": "They agree on its sign, and span 0.32 eV (4% of ωB97M-V's).", "of_which_eV": {"zero-point": -0.04, "spin–orbit": 0.0}}]}], "notes": ["In ωB97M-V the lowest dissociative ionisation here is e⁻ + GaF → Ga⁺ + F + 2 e⁻, at 11.88 eV. It's the lowest in the other methods too.", "In ωB97M-V the lowest dissociative attachment here is e⁻ + GaF → Ga + F⁻, at 2.63 eV. It's the lowest in the other methods too."]}, "structures": [{"species": "GaF", "spin": "singlet", "in_ωB97X-D3(BJ)": {"parts": [{"part": "Ga", "count": 1, "Hirshfeld_charge_e": 0.35}, {"part": "F", "count": 1, "distances_Å": {"Ga–F": 1.79}, "Hirshfeld_charge_e": -0.35}], "zero_point_energy_eV": 0.038, "harmonic_wavenumbers_cm⁻¹": "620", "atoms_Å": "Ga 0.000 0.000 0.000; F -0.145 -1.532 0.914"}}, {"species": "GaF⁺", "spin": "doublet", "⟨S²⟩_in_ωB97M-V": 0.75, "starts_relaxed": {"by DFT": 4}, "in_ωB97X-D3(BJ)": {"parts": [{"part": "Ga", "count": 1, "Hirshfeld_charge_e": 1.16, "Hirshfeld_spin": 0.82}, {"part": "F", "count": 1, "distances_Å": {"Ga–F": 1.707}, "Hirshfeld_charge_e": -0.15, "Hirshfeld_spin": 0.18}], "zero_point_energy_eV": 0.045, "harmonic_wavenumbers_cm⁻¹": "730", "atoms_Å": "Ga 0.000 0.000 0.000; F -0.112 -1.465 0.868"}}], "run_times": ["ωB97X-D3(BJ) relaxations of a neutral species, with its vibrations, and its single points in four functionals and with spin–orbit coupling, and its ions at that structure, its Hartree–Fock orbitals and its dipole in small fields, in PySCF, 3 runs (1 to 2 atoms): 14 to 40 s each on 4 vCPUs (AMD EPYC).", "CCSD(T) in a quadruple-zeta basis, in PySCF, 8 runs (1 to 2 atoms): 7 to 32 s each on 4 vCPUs (AMD EPYC).", "ωB97X-D3(BJ) relaxations of a cation, with its vibrations, and its single points in four functionals and with spin–orbit coupling, in PySCF, 3 runs (1 to 2 atoms): 10 to 40 s each on 4 vCPUs (AMD EPYC).", "ωB97X-D3(BJ) relaxations of an anion, in PySCF (2 atoms): 31 s on 4 vCPUs (AMD EPYC).", "ωB97X-D3(BJ) relaxations of an anion, with its vibrations, and its single points in four functionals and with spin–orbit coupling, in PySCF, 2 runs (1 atoms): 13 to 19 s each on 4 vCPUs (AMD EPYC)."]}